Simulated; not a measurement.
{"formula": "La3MgAlS7", "space_group": "P6_3", "property": "point defect", "of": {"defect": "Li on Mg's site"}, "method": {"name": "HSE06 supercell at one k-point, with the atoms held where r²SCAN left them after a search in PBEsol, and corrected for its size", "program": "VASP 6.6.1, with our DFT code for the band gap and the permittivities, and pydefect 0.10.1 for the correction", "known_error": "Only two deep acceptors' levels were checked, which were 0.06 and 0.13 eV deeper than measured; it binds localised holes less deeply than our study in r²SCAN, by up to 2 eV in the widest gaps."}, "notes": ["Charges from +1 to −1 were calculated, in a supercell of 48 atoms whose images lie 10.3 Å apart. There, at one mean-value k-point, away from Γ, VASP relaxed nine defect structures with PBEsol, and then, with r²SCAN, the best at each charge that the defect held. A relaxation stops, often at its first step in the second functional, once it is predicted to gain under 4 meV more in the first or 8 meV in the second, and that gain is counted. One that runs out of steps may have up to 50 meV left. The size correction (after Kumagai and Oba) uses a static permittivity of 15.4 to 20.0 by axis.", "This Li has no valence electron left to give once the defect's charge is −1, so at +1 the further holes are on the host's atoms. Only the nearest neighbours are listed, so longer bonds may be left out.", "The remaining notes are on the crystal's structure and ground state.", "The gap in r²SCAN is typically 20 to 30% too narrow, by our tests."], "caution": "Some of these results are doubtful; see the notes after them.", "values": {"host_band_gap_eV": 3.37, "stable_charges": null, "transition_levels": [{"charges": "+1/-1", "above_valence_band_eV": null, "below_conduction_band_eV": null}]}, "structure": {"cell": {"a": 10.251, "c": 6.116}, "sites": [["La", "6c", 0.1396, 0.376, 0], ["Mg", "2a", 0, 0, 0.2909], ["Al", "2b", "1/3", "2/3", 0.4201], ["S", "2b", "1/3", "2/3", 0.7834], ["S", "6c", 0.0886, 0.234, 0.5473], ["S", "6c", 0.1031, 0.5833, 0.2743]], "relaxed_in": "r²SCAN", "starting_structure": "a calculated one from the Materials Project"}, "ground_state": {"method": "r²SCAN", "program": "our DFT code", "energy_above_hull_meV_per_atom": 0, "magnetic_order": "none"}, "notes_on_the_results": {"notes": ["VASP then ran HSE06 on three of the defect's structures and on the perfect cell, with the atoms held. Those are the states that were stable in r²SCAN or might become so, and the hybrid hasn't tested any other charge. The valence-band top is the perfect cell's highest level, moved by r²SCAN's step from its k-point to the true top, and the gap of 3.4 eV is HSE06's by our DFT code.", "As the Fermi level rises through the gap, the defect's charge seems to go from +1 to −1. (+1/−1) isn't settled: at a charge of 0, the study in r²SCAN, with self-interaction taken out, traps its hole, and the hybrid binds it less than that study does, and by under 0.6 eV if at all, on a structure from that study. Whatever that state's energy, the charges +1 and −1 cross 0.27 eV above the valence-band top and 3.10 eV below the conduction-band bottom, so the acceptor level is at least that deep. The charge of +1 may not be stable at all, since the state at a charge of 0 may lie lower.", "Counting from the valence-band top, the study from r²SCAN's energies, in the same gap, has (0/−1) at 0.38 eV. That study's energy at a charge of 0 isn't plain r²SCAN's, whose self-interaction tends to spread a carrier. The trapped hole's energy is taken from its orbital, as calculated in the same structure without that carrier.", "At a charge of −1, it has 6 S at 2.58 to 2.68 Å and 2 Mg at 2.98 to 3.01 Å, where Mg had 6 S at 2.57 to 2.62 Å and 2 Mg at 3.06 Å. At a charge of +1, it has 6 S at 2.39 to 2.80 Å and 1 Mg at 2.75 Å, where Mg had 6 S at 2.57 to 2.62 Å and 2 Mg at 3.06 Å (of which 1 Mg is now 3.54 Å away), and lies 0.4 Å off the site, and 2 S atoms have moved 0.8 Å towards the defect's site, and two S have formed a bond of 2.14 Å.", "In HSE06 some of the charge is in a band at a charge of 0, so that state is left out.", "With self-interaction taken out, the study in r²SCAN traps a hole 0.38 eV from the valence-band top, at a charge of 0. Methods can differ by half an eV or more on such a carrier, even on one structure.", "Much of the conduction-band bottom lies on La, whose 4f levels r²SCAN misplaces, so the defect's levels are less sure than usual.", "These further numbers aren't settled. A state at a charge of 0 isn't counted, since some of the charge is in a band. If it is counted, then by HSE06's own states, at +1, 0 and −1, the metastable (0/−1) lies 0.08 eV above the valence-band top. The energy of so spread a hole depends on the cell. At its one k-point, the perfect crystal's highest filled level lies 0.15 eV below the valence-band top, and the hole gains up to 0.12 eV by exchange with itself.", "No starting structure put a second hole into the first one's distortion, so a state with two may lie lower than any here, which would deepen its level or add one.", "HSE06 often makes so wide a gap too narrow, by a few tenths of an eV or, in the widest, by over 2 eV, so levels may lie further from one edge or both than is given, and one just inside the true gap may be missed."]}, "run_times": {"this_property": ["Our DFT code, r²SCAN single point (24 atoms, 36 k-points): 25 s on 4 vCPUs (Intel Xeon).", "Our DFT code, HSE06 single point with band energies (24 atoms, 36 k-points, bands at 1 k-point): 2.5 min on 32 vCPUs (Intel Xeon).", "Our DFT code, r²SCAN single point with band energies (24 atoms, 45 k-points, bands at 4 k-points): 27 s on 4 vCPUs (Intel Xeon).", "Our DFT code, r²SCAN DFPT Γ-point phonons, permittivity and Born charges with their ground state (24 atoms, 36 k-points, further k-points of its own for the field's response): 2.2 min on 16 vCPUs (AMD EPYC).", "pydefect, finite-size charge corrections, 17 runs: 2 to 3 s each on 4 vCPUs, summing to 39 s.", "Its runs, timed or not, include those on the perfect crystal, and the semilocal search for the defect's structures."]}}